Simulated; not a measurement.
{"formula": "Zr2Mo3Si4", "space_group": "P2_1/c", "property": "Bader charges", "method": {"name": "r²SCAN, with Bader's analysis of the density", "program": "our DFT code", "known_error": "In our tests on over 100 crystals, our DFT code's and VASP's mean charges of an element differed by 0.01 e in the median, and by about 0.3 e at most, in perchlorates, where our DFT code's match a calculation with all the electrons."}, "notes": ["Sites are numbered by element in the order of the structure's list, and are given only where an element's atoms differ by 0.05 e or more.", "A Bader charge is not an oxidation state: in a salt it's usually smaller, and in an alloy it also counts how the atoms share the space.", "Our own script averages the atoms' charges, and gives any maximum of the density on a bond between two like atoms of a non-metal or metalloid to those atoms.", "Electrons between the atoms, as in an electride, count as an atom's unless the density has a maximum there."], "caution": "The crystal's structure or ground state is in some doubt; see the notes after the results.", "structure": {"cell": {"a": 6.7, "b": 6.739, "c": 6.594, "beta": 109.19}, "sites": [["Zr", "4e", 0.3063, 0.1699, 0.4351], ["Mo", "2a", 0, 0, 0], ["Mo", "4e", 0.2563, 0.6636, 0.2503], ["Si", "4e", 0.0021, 0.6307, 0.8702], ["Si", "4e", 0.4162, 0.5428, 0.6381]], "relaxed_in": "r²SCAN", "starting_structure": "a calculated one from the Alexandria database"}, "values": {"mean_charges_e": {"Zr": 1.49, "Mo": 0.16, "Si": -0.86}, "charges_of_unlike_sites_e": {"Mo1": 0.23, "Mo2": 0.12, "Si1": -0.81, "Si2": -0.91}, "mean_basin_volumes_Å3": {"Zr": 13.9, "Mo": 15.8, "Si": 16.4}}, "ground_state": {"method": "r²SCAN", "program": "our DFT code", "energy_above_hull_meV_per_atom": 9, "magnetic_order": "none"}, "notes_on_the_results": {"notes": ["The remaining notes are on the crystal's structure and ground state.", "The crystal lies 9 meV per atom above another structure of this formula, one built by analogy with a form of Lu₂Mo₃Si₄, in space group Pnma."]}, "run_times": {"this_property": ["Our DFT code, r²SCAN single point with Bader charges (18 atoms, 336 k-points): 25 s on 16 vCPUs (AMD EPYC)."]}}